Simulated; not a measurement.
{"material": "GaN with Li on 8.33% of the cation sites and Nb on 8.33% of the cation sites, stress-free", "series": ["GaN with n Li on cation sites and n Nb on cation sites, in a cell of 48 formula units, stress-free: the number n changes", "GaN with 4 Li on cation sites and 4 X on cation sites, in a cell of 48 formula units, stress-free: the element X changes"], "method": "Plane-wave PAW DFT in our DFT code, with static nuclei, in a neutral periodic cell of 48 formula units, Ga40Li4Nb4N48. Structures were searched with the learned potential PET-MAD, which also proposed the steps, and relaxed on r²SCAN+rVV10's forces at the k-point (¼, ¼, ¼). Values in r²SCAN, PBEsol and LDA are each relaxed again in that functional, on its own lattice, and HSE06's are single points on the r²SCAN+rVV10 structures. Energies, gaps and charges are taken on four k-points that include Γ, after a search for lower electronic states, which also tries spin in the main method, and in the others if the gap is narrow. A gap is between the last filled and the first empty level there, a defect's included. The smooth cutoff is centred at 570 eV, or 510 eV in HSE06. The cell's size and c/a are free, and it keeps its hexagonal shape. The cations are in one fixed quasi-random arrangement. Coordinations are Hoppe's effective ones, with their weighted bond lengths. The dopants' and vacancies' sites aren't searched again in the reversed state, so it can differ in energy. Uniform reversal is a climbing elastic band on which the columns of atoms along c are held in step. The atoms are otherwise free. A barrier is its top over the starting state. That top wasn't tested for a second unstable direction, so a lower way may lie beside it. The polarisation is half the charge that a reversal moves along c, by Berry phases. Those phases, and the images' and the reversed state's energies, are at (¼, ¼, ¼). The steepest slope is the field along c at which the band's own path would run downhill throughout. Nothing is relaxed in a field, so it only estimates the intrinsic coercive field. Real films switch by nuclei and moving walls, at lower fields. The free path holds no atoms, and its barrier depends on the cell's size. It was searched with PET-MAD, on which its way between the saddles rests. The other methods have only the saddle that is highest in the main one.", "known_errors": ["The checks against measurements give mean differences, for r²SCAN+rVV10 unless another method is named. Our marks were set beforehand. A value's is in brackets, and changes between compositions or stresses have to be within 50% of their size, with 80% going the right way.", "The polarisation, against the remanent one of AlScN, AlBN, AlYN, AlGdN, GaScN and ZnMgO films: 7% off on 15 values (mark 10%); the changes are 37% off; 6 of 6 go the right way. This met our marks.", "The steepest slope of a uniform reversal's energy against its polarisation, in stress-free cells, against alloy films' coercive fields: 4.0 times as large on 9 values (mark 50%). This missed our marks. In clamped AlScN it's 6 times. Films switch by nuclei and moving walls.", "That slope's relative changes, against those of coercive fields: the changes are 39% off; 12 of 14 go the right way. This met our marks.", "Barriers have no measured values. Other dopants weren't checked, nor the effects of vacancies.", "VASP's r²SCAN+rVV10 differs by 1% on 6 barriers (of 228 meV per formula unit on average).", "In undoped crystals, on 24 barriers (of 409 meV per formula unit on average), the differences from the RPA are 3% for r²SCAN+rVV10, 4% for r²SCAN, 8% for PBEsol, 4% for LDA and 2% for HSE06.", "The free path is searched twice, the second time harder, and the lower sound one is kept. ", "Our DFT code warns that the Berry phases' mesh is coarse, but 2×2×4 k-points changed 7 polarisations by 0.2% at most.", "Another quasi-random arrangement of the dopants changed 12 uniform barriers by 4% on average, and 19 meV per formula unit at most."], "starting_state": {"r²SCAN+rVV10": {"a_A": 3.218, "c_A": 5.165, "c_over_a": 1.605, "mean_u": 0.384, "least_and_most_buckling_of_a_column_A": [0.23, 0.68], "volume_per_cation_site_A3": 23.16, "by_element": {"Ga": {"coordination": 3.8, "bond_A": 1.939, "bader_charge_e": 1.66}, "Li": {"coordination": 3.7, "bond_A": 2.034, "bader_charge_e": 0.88}, "Nb": {"coordination": 4.0, "bond_A": 1.959, "bader_charge_e": 2.37}, "N": {"coordination": 3.9, "bond_A": 1.951, "bader_charge_e": -1.65}}}, "gap_eV": {"r²SCAN+rVV10": 1.04, "HSE06": 1.76}}, "uniform_reversal": {"by the layered hexagonal structure": {"motion": "Each buckled layer flattens, and buckles the other way.", "barrier_meV_per_formula_unit": {"r²SCAN+rVV10": 269.7, "r²SCAN": 277.8, "PBEsol": 253.5, "LDA": 260.0, "HSE06": 272.5}, "polarisation_uC_per_cm2": {"r²SCAN+rVV10": 123.2, "r²SCAN": 122.7, "PBEsol": 122.8, "LDA": 125.2}, "steepest_slope_as_a_field_there_and_back_MV_per_cm": {"r²SCAN+rVV10": [25.9, 25.8], "r²SCAN": [26.6, 26.2], "PBEsol": [24.5, 24.3], "LDA": [25.3, 25.0]}, "reversed_state's_energy_meV_per_formula_unit": {"r²SCAN+rVV10": -6.3, "r²SCAN": -5.9, "PBEsol": -5.6, "LDA": -6.8}, "r²SCAN+rVV10": {"anions'_mean_travel_against_the_cations_A": 1.189, "effective_charge_of_an_anion_over_that_travel_e": -3.0, "images": {"charge_switched_uC_per_cm2": [0.0, 6.3, 16.4, 32.6, 57.0, 88.2, 122.6, 155.4, 185.9, 211.2, 228.9, 239.8, 246.4], "energy_meV_per_formula_unit": [0.0, 14.4, 52.1, 108.2, 178.9, 243.4, 269.7, 245.6, 183.2, 110.0, 49.3, 8.6, -6.3], "largest_force_left_eV_per_A": 0.06}}, "top": {"r²SCAN+rVV10": {"a_A": 3.329, "c_A": 4.681, "c_over_a": 1.406, "mean_u": 0.4986, "least_and_most_buckling_of_a_column_A": [-0.11, 0.21], "volume_per_cation_site_A3": 22.47, "by_element": {"Ga": {"coordination": 3.7, "bond_A": 1.951, "bader_charge_e": 1.69}, "Li": {"coordination": 3.5, "bond_A": 2.036, "bader_charge_e": 0.88}, "Nb": {"coordination": 4.1, "bond_A": 1.971, "bader_charge_e": 2.4}, "N": {"coordination": 3.7, "bond_A": 1.959, "bader_charge_e": -1.68}}}, "gap_eV": {"r²SCAN+rVV10": 0.99, "HSE06": 1.71}}}}, "lowest_free_path_found": {"search": "PET-MAD relaxed 10 paths, towards 1 reversed state. The one that was kept, by its r²SCAN+rVV10 top, began as the route by the layered hexagonal structure, taken as a moving front. It has 14 high summits in PET-MAD, of which r²SCAN+rVV10 refined 1.", "barrier_meV_per_formula_unit": {"r²SCAN+rVV10": 87.7, "r²SCAN": 84.2, "PBEsol": 83.3, "LDA": 86.5, "HSE06": 81.5}, "r²SCAN+rVV10": {"barrier_eV_per_cell": 4.21, "barrier_over_the_lowest_uniform_one": 0.33, "columns_at_the_top": {"under a fifth of the way": 9, "on their way": 3, "over four fifths of the way": 12}}, "top": {"r²SCAN+rVV10": {"a_A": 3.236, "c_A": 5.174, "c_over_a": 1.599, "mean_u": 0.5152, "least_and_most_buckling_of_a_column_A": [-0.67, 0.68], "volume_per_cation_site_A3": 23.47, "by_element": {"Ga": {"coordination": 3.8, "bond_A": 1.937, "bader_charge_e": 1.66}, "Li": {"coordination": 3.5, "bond_A": 2.009, "bader_charge_e": 0.87}, "Nb": {"coordination": 3.9, "bond_A": 1.958, "bader_charge_e": 2.38}, "N": {"coordination": 3.8, "bond_A": 1.948, "bader_charge_e": -1.66}}}, "gap_eV": {"r²SCAN+rVV10": 1.22, "HSE06": 1.97}}}, "changes": {"from": "GaN, stress-free", "the barrier to uniform reversal by the layered hexagonal structure, in meV per formula unit": {"r²SCAN+rVV10": -220.5, "r²SCAN": -217.6, "PBEsol": -214.6, "LDA": -227.0, "HSE06": -217.2, "methods_agree_on_the_sign": "yes"}, "the barrier on the lowest free path found, in meV per formula unit": {"r²SCAN+rVV10": -38.5, "r²SCAN": -35.8, "PBEsol": -35.2, "LDA": -40.1, "HSE06": -34.9, "methods_agree_on_the_sign": "yes"}, "the polarisation that reverses by the layered hexagonal structure, in μC/cm²": {"r²SCAN+rVV10": -11.0, "r²SCAN": -10.8, "PBEsol": -10.9, "LDA": -11.4, "methods_agree_on_the_sign": "yes"}}, "r²SCAN+rVV10_structure_at_the_top_by_the_layered_hexagonal_structure": {"cell_A": [[9.988, 0.0, 0.0], [0.0, 11.533, 0.0], [0.0, 0.0, 9.361]], "fractional_positions": {"Ga": "0.0074 0.9960 0.9743; 0.1710 0.2423 0.9726; 0.0023 0.1629 0.2216; 0.1673 0.4100 0.2081; 0.9935 0.9959 0.4689; 0.1642 0.2477 0.4703; 0.0018 0.1644 0.7213; 0.1646 0.4093 0.7344; 0.0008 0.5022 0.9614; 0.1698 0.7554 0.9405; 0.0028 0.6696 0.2213; 0.1709 0.9225 0.2442; 0.9975 0.5008 0.4810; 0.1652 0.7512 0.4988; 0.0003 0.6683 0.7217; 0.1688 0.9239 0.7010; 0.3338 0.9992 0.9747; 0.4941 0.2515 0.9486; 0.3378 0.1643 0.2455; 0.4957 0.4084 0.2075; 0.5058 0.2506 0.4926; 0.3350 0.1599 0.6988; 0.3346 0.5023 0.9597; 0.4958 0.7553 0.9386; 0.4996 0.9258 0.2202; 0.5018 0.7573 0.5015; 0.5027 0.9257 0.7222; 0.8341 0.2490 0.9558; 0.6590 0.1631 0.1960; 0.6670 0.9996 0.4665; 0.8289 0.2435 0.4861; 0.6628 0.1601 0.7424; 0.8364 0.4158 0.7217; 0.6612 0.4994 0.9398; 0.8371 0.7499 0.9615; 0.8305 0.9245 0.1977; 0.6640 0.4987 0.5015; 0.8351 0.7551 0.4821; 0.6726 0.6716 0.7219; 0.8315 0.9233 0.7440", "Li": "0.3374 0.9987 0.4686; 0.5006 0.4120 0.7372; 0.3340 0.6724 0.7130; 0.6631 0.9982 0.9747", "Nb": "0.3293 0.6669 0.2131; 0.3328 0.4981 0.5073; 0.8344 0.4127 0.2213; 0.6673 0.6678 0.2218", "N": "0.0005 0.9992 0.2204; 0.1666 0.2484 0.2260; 0.9961 0.1655 0.4661; 0.1621 0.4183 0.4675; 0.9995 0.0018 0.7219; 0.1650 0.2475 0.7158; 0.9999 0.1667 0.9760; 0.1664 0.4157 0.9706; 0.0031 0.4983 0.2211; 0.1684 0.7513 0.2240; 0.9985 0.6650 0.4608; 0.1593 0.9129 0.4690; 0.0008 0.5001 0.7212; 0.1600 0.7540 0.7176; 0.0047 0.6659 0.9811; 0.1680 0.9138 0.9762; 0.3314 0.0032 0.2084; 0.4993 0.2486 0.2218; 0.3342 0.1766 0.4737; 0.5010 0.4210 0.4605; 0.3332 0.9980 0.7355; 0.5007 0.2442 0.7192; 0.3339 0.1677 0.9702; 0.4982 0.4206 0.9807; 0.3286 0.4981 0.2115; 0.5004 0.7505 0.2228; 0.3356 0.6662 0.4634; 0.5047 0.9129 0.4605; 0.3254 0.4976 0.7096; 0.5103 0.7534 0.7205; 0.3325 0.6672 0.9864; 0.4962 0.9115 0.9809; 0.6687 0.0027 0.2328; 0.8337 0.2497 0.2177; 0.6675 0.1685 0.4663; 0.8310 0.4156 0.4614; 0.6703 0.0005 0.7061; 0.8348 0.2517 0.7246; 0.6662 0.1770 0.9705; 0.8323 0.4206 0.9815; 0.6636 0.4971 0.2227; 0.8332 0.7515 0.2184; 0.6686 0.6639 0.4596; 0.8325 0.9141 0.4675; 0.6773 0.5056 0.7213; 0.8368 0.7517 0.7250; 0.6651 0.6649 0.9831; 0.8410 0.9126 0.9725"}}, "run_times": ["one route's r²SCAN+rVV10 relaxations and elastic bands in our DFT code, with starts and steps from PET-MAD (96 atoms): 926 s on 8 vCPUs (Intel Xeon).", "a search for paths with PET-MAD, and its r²SCAN+rVV10 saddles in our DFT code, 2 runs (96 atoms): 2,512 to 5,584 s each on 16 vCPUs (AMD EPYC).", "r²SCAN+rVV10 single points in our DFT code, with a search for lower electronic states and Bader charges (96 atoms): 1,194 s on 8 vCPUs (Intel Xeon).", "the phases, bands and saddle relaxed again in r²SCAN, in our DFT code, with steps from PET-MAD (96 atoms): 695 s on 8 vCPUs (Intel Xeon).", "r²SCAN single points in our DFT code, with a search for lower electronic states (96 atoms): 303 s on 8 vCPUs (AMD EPYC).", "the phases, bands and saddle relaxed again in PBEsol, in our DFT code, with steps from PET-MAD (96 atoms): 690 s on 8 vCPUs (Intel Xeon).", "PBEsol single points in our DFT code, with a search for lower electronic states (96 atoms): 83 s on 8 vCPUs (Intel Xeon).", "the phases, bands and saddle relaxed again in LDA, in our DFT code, with steps from PET-MAD (96 atoms): 622 s on 8 vCPUs (Intel Xeon).", "LDA single points in our DFT code, with a search for lower electronic states (96 atoms): 177 s on 8 vCPUs (Intel Xeon).", "HSE06 single points in our DFT code, with a search for lower electronic states (96 atoms): 141 s on one H100.", "r²SCAN+rVV10 single points in our DFT code, with a search for lower electronic states and Berry phases (96 atoms): 714 s on 8 vCPUs (AMD EPYC 9755).", "r²SCAN single points in our DFT code, with a search for lower electronic states and Berry phases (96 atoms): 406 s on 8 vCPUs (AMD EPYC).", "PBEsol single points in our DFT code, with a search for lower electronic states and Berry phases (96 atoms): 261 s on 8 vCPUs (Intel Xeon).", "LDA single points in our DFT code, with a search for lower electronic states and Berry phases (96 atoms): 121 s on 8 vCPUs (AMD EPYC)."]}